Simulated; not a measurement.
{"material": "MoSi₂ on GaN(10-10)", "family": "contacts to nitride semiconductors", "design": {"semiconductor": "GaN", "face": "(10-10)", "contact": "MoSi2"}, "name": "MoSi₂ on GaN(10-10)", "semiconductor": "GaN", "semiconductor_face": "(10-10)", "contact": "MoSi2", "contact_structure": "MoSi₂ type", "contact_space_group": "I4/mmm", "spin": "none, so any magnetic order is left out", "terminating_element": null, "segregated_element": null, "method": "Periodic cells of alternating semiconductor and contact, each with two interfaces and its own orientation of the contact, which takes the strain. The learned potential PET-MAD chose each cell's endings and arrangement. Our DFT code then relaxed all but the semiconductor's middle in r²SCAN (PAW, 480 eV). A barrier joins r²SCAN's Fermi level to the bulk's HSE06 band edges through the electrostatic potential in that middle, with spin–orbit coupling in the valence edge. It and the interface energy are means of the cell's two interfaces. The interface energy is against the bulk semiconductor and the strained contact, whose strain energy is the learned potential's, at the chemical potentials given, which are in the middle of any range that is left free, and against the pure element for any added atoms. That with no reservoir has each cell at the potentials that favour it least, of those that the two crystals allow. A relaxation has settled once its forces are under 0.12 eV/Å and the next step promises under 0.03 eV, or once they are under 0.35 eV/Å and two steps have gained under 0.03 eV.", "check_against_measurements": {"summary": "This method failed its comparison with measurements on such contacts. Against published electron barriers of 13 contacts on GaN and AlN, it was 1.16 eV off (root mean square), though studies of n-type and p-type layers differ by more than that among themselves. Within one study, the difference between two contacts was 1.00 eV off, which is worse than the 0.42 eV of predicting none. AlGaN₂, BN, most compounds and interface energies are unchecked. That comparison came before the search was made to favour stoichiometric faces, and a rerun of most of its cases was still worse than predicting none. The calculated gaps of GaN and AlN are 3.15 and 5.61 eV, against a measured 3.43 (Liu et al., MRS Proceedings) and 6.02 (Physical Review B 82, 075208, 2010). So these values are this method's, and aren't known to be a real contact's.", "properties": {}}, "notes": ["every interface is clean and at 0 K; the search lets the outer 3 to 4 Å of each crystal mix, which for a reactive metal can take up most or all of the contact, as that may be only 11 Å thick", "the search is short and can miss the lowest arrangement, and the barriers have no image lowering or band bending", "the k-mesh is shifted to leave out the zone's centre, so states at a band's very edge aren't sampled; a negative barrier means that the Fermi level lies in the band, and its size is rough", "VASP supplied the band edges' small steps from the k-mesh to the true extrema, and the spin–orbit shift", "in choosing the cells, any more or less N than a stoichiometric face has was priced at whichever end of the semiconductor's range of chemical potentials favours it least"], "electron_barrier_eV": 0.68, "hole_barrier_eV": 2.47, "hse06_band_gap_eV": 3.15, "interface_energy_J_per_m2": 2.36, "interface_energy_with_no_reservoir_J_per_m2": 2.67, "values_are": "means over the cells", "cells_without_a_result": 0, "barrier_standard_error_eV": 0.19, "barrier_standard_error_is": "from the 0.27 eV by which such a contact's cells usually scatter", "chemical_potentials_against_the_elements_eV": {"Ga": -0.65, "N": -0.65, "Mo": -0.71, "Si": -0.35}, "cells": [{"contact_face": "(101)", "contact_strains_percent": [2.7, -4.7], "area_angstrom2": 66.2, "formula": "Ga64Mo20N65Si46", "electron_barrier_eV": 0.59, "hole_barrier_eV": 2.56, "interface_energy_J_per_m2": 2.44, "rough_electron_barriers_at_the_semiconductors_upper_and_lower_faces_from_the_field_in_its_middle_eV": [0.77, 0.41], "k_mesh": [4, 4, 1], "largest_force_eV_per_angstrom": 0.094, "relaxation_settled": true, "thickest_mixed_layer_angstrom": 0.0, "contact_atoms": 66, "contact_atoms_over_3.6_angstrom_from_the_semiconductors": 45, "structure_from_the_learned_potential": {"lattice_angstrom": [[6.377, 0.0, 0.0], [0.0, 10.388, 0.0], [-1.712, 0.587, 36.092]], "species": ["Si", "Si", "Si", "Si", "Si", "Mo", "Mo", "Mo", "Mo", "Mo", "Si", "Si", "Si", "Si", "Si", "Si", "Si", "N", "Si", "Si", "N", "Ga", "N", "Ga", "Ga", "Ga", "N", "N", "N", "Ga", "Ga", "N", "N", "Ga", "N", "Ga", "Ga", "N", "N", "Ga", "N", "Ga", "Ga", "N", "N", "N", "N", "N", "Ga", "Ga", "Ga", "Ga", "Ga", "N", "Ga", "N", "Ga", "N", "Ga", "N", "Ga", "N", "Ga", "N", "Ga", "N", "Ga", "N", "Ga", "N", "Ga", "N", "Ga", "N", "Ga", "N", "Ga", "N", "Ga", "N", "Ga", "N", "Ga", "N", "Ga", "N", "Ga", "N", "Ga", "N", "Ga", "N", "Ga", "N", "Ga", "N", "Ga", "N", "Ga", "N", "Ga", "N", "Ga", "N", "Ga", "N", "Ga", "N", "Ga", "N", "Ga", "N", "Ga", "N", "Ga", "N", "Ga", "Ga", "Ga", "Ga", "N", "N", "N", "N", "N", "N", "N", "Ga", "Ga", "Ga", "N", "Ga", "Ga", "Ga", "Ga", "N", "N", "Ga", "N", "N", "N", "N", "Ga", "N", "Ga", "N", "Ga", "Ga", "Si", "Si", "Si", "Si", "Si", "Si", "Si", "Mo", "Mo", "Mo", "Mo", "Mo", "Si", "Si", "Si", "Si", "Si", "Si", "Si", "Si", "Si", "Si", "Mo", "Mo", "Mo", "Mo", "Mo", "Si", "Si", "Si", "Si", "Si", "Si", "Si", "Si", "Si", "Si", "Mo", "Mo", "Mo", "Mo", "Mo", "Si", "Si", "Si", "Si", "Si"], "cartesian_positions_angstrom": [[5.682, 1.095, -14.924], [0.541, 5.228, -14.86], [1.832, 9.415, -14.902], [3.112, 3.177, -14.852], [4.385, 7.318, -14.787], [1.978, 7.022, -13.918], [3.316, 0.788, -13.948], [4.587, 4.971, -13.82], [0.762, 2.828, -13.823], [5.892, 9.14, -13.804], [3.388, 8.917, -12.98], [2.39, 4.645, -12.96], [1.282, 0.411, -12.59], [0.376, 5.75, -12.378], [5.309, 0.857, -12.393], [4.401, 3.04, -12.044], [1.197, 8.227, -11.914], [5.079, 6.107, -11.846], [2.032, 2.608, -11.726], [5.033, 7.864, -11.739], [4.772, 3.29, -10.248], [1.528, 5.146, -10.189], [1.532, 8.437, -10.161], [4.842, 10.418, -10.128], [4.774, 5.255, -10.104], [1.595, 0.069, -10.116], [1.619, 3.148, -10.093], [4.818, 8.403, -10.078], [3.126, 5.819, -9.27], [6.353, 2.582, -9.23], [3.15, 7.775, -9.238], [3.229, 0.617, -9.214], [-0.005, 5.808, -9.144], [3.242, 2.576, -9.161], [0.022, 0.639, -9.139], [0.019, 7.753, -9.105], [3.172, 5.196, -7.368], [3.176, 8.411, -7.404], [6.367, 3.222, -7.393], [3.199, 10.368, -7.346], [3.204, 3.24, -7.368], [6.372, 5.171, -7.315], [0.01, 10.388, -7.309], [6.381, 8.434, -7.325], [4.764, 5.829, -6.452], [1.593, 5.826, -6.439], [1.614, 0.638, -6.438], [4.78, 0.635, -6.434], [1.595, 2.592, -6.446], [4.77, 7.783, -6.433], [4.789, 2.591, -6.424], [1.601, 7.781, -6.418], [4.781, -0.001, -4.583], [4.778, 8.43, -4.611], [4.778, 5.197, -4.59], [4.784, 3.24, -4.607], [1.598, 0.003, -4.584], [1.597, 8.434, -4.603], [1.597, 5.191, -4.585], [1.593, 3.235, -4.618], [3.188, 7.792, -3.682], [3.188, 5.836, -3.682], [3.188, 2.599, -3.682], [3.188, 0.642, -3.682], [6.377, 7.792, -3.682], [6.377, 5.836, -3.682], [6.377, 2.599, -3.682], [6.377, 0.642, -3.682], [6.377, 0.002, -1.841], [6.377, 8.433, -1.841], [6.377, 5.196, -1.841], [6.377, 3.239, -1.841], [3.188, 0.002, -1.841], [3.188, 8.433, -1.841], [3.188, 5.196, -1.841], [3.188, 3.239, -1.841], [4.783, 7.792, -0.92], [4.783, 5.836, -0.92], [4.783, 2.599, -0.92], [4.783, 0.642, -0.92], [1.594, 7.792, -0.92], [1.594, 5.836, -0.92], [1.594, 2.599, -0.92], [1.594, 0.642, -0.92], [1.594, 0.002, 0.92], [1.594, 8.433, 0.92], [1.594, 5.196, 0.92], [1.594, 3.239, 0.92], [4.783, 0.002, 0.92], [4.783, 8.433, 0.92], [4.783, 5.196, 0.92], [4.783, 3.239, 0.92], [6.377, 7.792, 1.841], [6.377, 5.836, 1.841], [6.377, 2.599, 1.841], [6.377, 0.642, 1.841], [3.188, 7.792, 1.841], [3.188, 5.836, 1.841], [3.188, 2.599, 1.841], [3.188, 0.642, 1.841], [3.188, 0.002, 3.682], [3.188, 8.433, 3.682], [3.188, 5.196, 3.682], [3.188, 3.239, 3.682], [6.377, 0.002, 3.682], [6.377, 8.433, 3.682], [6.377, 5.196, 3.682], [6.377, 3.239, 3.682], [1.596, 7.796, 4.603], [1.596, 5.836, 4.611], [1.595, 2.601, 4.598], [1.592, 0.642, 4.616], [4.781, 7.795, 4.587], [4.789, 5.841, 4.59], [4.785, 2.599, 4.58], [4.774, 0.646, 4.594], [4.815, 5.197, 6.403], [4.745, 10.384, 6.408], [1.618, 5.196, 6.437], [1.573, 10.386, 6.443], [4.795, 3.244, 6.426], [4.772, 8.435, 6.436], [1.588, 8.429, 6.467], [1.606, 3.235, 6.467], [3.235, 5.851, 7.324], [6.321, 0.652, 7.327], [0.02, 5.825, 7.367], [3.22, 2.583, 7.338], [6.369, 2.602, 7.348], [6.353, 7.781, 7.353], [3.17, 0.631, 7.391], [3.199, 7.808, 7.377], [6.23, 10.356, 9.109], [3.351, 5.198, 9.109], [0.044, 5.202, 9.2], [3.29, 3.238, 9.188], [6.324, 8.425, 9.19], [3.115, 10.381, 9.229], [6.367, 3.237, 9.226], [3.186, 8.445, 9.252], [1.43, 0.658, 9.969], [1.744, 5.781, 10.014], [1.638, 2.668, 10.077], [4.865, 5.925, 10.135], [1.576, 7.791, 10.118], [4.686, 0.622, 10.246], [4.811, 2.604, 10.235], [4.784, 7.969, 10.326], [1.978, 5.0, 11.586], [1.07, 0.378, 11.654], [4.796, 5.962, 11.922], [4.793, 0.119, 12.059], [1.087, 8.37, 12.379], [6.221, 4.069, 12.441], [2.323, 2.267, 12.487], [5.038, 8.161, 13.256], [3.758, 4.07, 13.318], [6.341, 1.86, 13.41], [1.061, 6.079, 13.502], [2.518, 10.27, 13.47], [2.677, 7.855, 14.243], [3.99, 1.662, 14.296], [0.129, 9.898, 14.337], [1.387, 3.708, 14.395], [5.158, 5.83, 14.432], [4.156, 9.636, 15.287], [0.265, 7.612, 15.334], [5.392, 3.425, 15.329], [1.595, 1.339, 15.328], [2.814, 5.531, 15.274], [0.465, 5.209, 16.355], [3.036, 3.146, 16.322], [1.765, 9.359, 16.323], [4.299, 7.295, 16.331], [5.594, 1.057, 16.327], [1.938, 6.998, 17.31], [4.478, 4.93, 17.318], [3.231, 0.766, 17.291], [5.772, 9.079, 17.306], [0.667, 2.847, 17.311], [3.395, 8.774, 18.294], [5.934, 6.704, 18.304], [4.67, 2.549, 18.289], [0.852, 0.465, 18.275], [2.116, 4.623, 18.296], [6.125, 4.327, 19.295], [2.307, 2.254, 19.264], [1.035, 8.479, 19.278], [3.576, 6.405, 19.288], [4.856, 0.172, 19.274], [1.238, 6.11, 20.291], [3.738, 4.047, 20.343], [2.491, 10.263, 20.268], [5.026, 8.194, 20.323], [6.313, 1.983, 20.281]]}, "structure_relaxed_in_r2scan": {"lattice_angstrom": [[6.377, 0.0, 0.0], [0.0, 10.388, 0.0], [-1.615, 0.482, 36.094]], "species": ["Si", "Si", "Si", "Si", "Si", "Mo", "Mo", "Mo", "Mo", "Mo", "Si", "Si", "Si", "Si", "Si", "Si", "Si", "N", "Si", "Si", "N", "Ga", "N", "Ga", "Ga", "Ga", "N", "N", "N", "Ga", "Ga", "N", "N", "Ga", "N", "Ga", "Ga", "N", "N", "Ga", "N", "Ga", "Ga", "N", "N", "N", "N", "N", "Ga", "Ga", "Ga", "Ga", "Ga", "N", "Ga", "N", "Ga", "N", "Ga", "N", "Ga", "N", "Ga", "N", "Ga", "N", "Ga", "N", "Ga", "N", "Ga", "N", "Ga", "N", "Ga", "N", "Ga", "N", "Ga", "N", "Ga", "N", "Ga", "N", "Ga", "N", "Ga", "N", "Ga", "N", "Ga", "N", "Ga", "N", "Ga", "N", "Ga", "N", "Ga", "N", "Ga", "N", "Ga", "N", "Ga", "N", "Ga", "N", "Ga", "N", "Ga", "N", "Ga", "N", "Ga", "N", "Ga", "Ga", "Ga", "Ga", "N", "N", "N", "N", "N", "N", "N", "Ga", "Ga", "Ga", "N", "Ga", "Ga", "Ga", "Ga", "N", "N", "Ga", "N", "N", "N", "N", "Ga", "N", "Ga", "N", "Ga", "Ga", "Si", "Si", "Si", "Si", "Si", "Si", "Si", "Mo", "Mo", "Mo", "Mo", "Mo", "Si", "Si", "Si", "Si", "Si", "Si", "Si", "Si", "Si", "Si", "Mo", "Mo", "Mo", "Mo", "Mo", "Si", "Si", "Si", "Si", "Si", "Si", "Si", "Si", "Si", "Si", "Mo", "Mo", "Mo", "Mo", "Mo", "Si", "Si", "Si", "Si", "Si"], "cartesian_positions_angstrom": [[5.674, 1.159, -14.912], [0.566, 5.278, -14.883], [1.823, 9.485, -14.888], [3.144, 3.232, -14.834], [4.392, 7.382, -14.787], [1.968, 7.081, -13.892], [3.302, 0.886, -13.881], [4.615, 5.05, -13.848], [0.757, 2.921, -13.795], [5.916, 9.218, -13.781], [3.384, 8.953, -12.992], [2.435, 4.682, -12.941], [1.294, 0.424, -12.537], [0.364, 5.713, -12.447], [5.315, 0.874, -12.378], [4.456, 3.109, -12.116], [1.159, 8.309, -11.939], [5.148, 6.158, -11.799], [2.076, 2.649, -11.774], [5.02, 7.92, -11.755], [4.785, 3.31, -10.261], [1.542, 5.145, -10.24], [1.506, 8.446, -10.154], [4.841, 10.446, -10.141], [4.795, 5.271, -10.102], [1.566, 0.094, -10.123], [1.642, 3.127, -10.102], [4.808, 8.425, -10.06], [3.136, 5.831, -9.262], [6.361, 2.583, -9.259], [3.136, 7.788, -9.262], [3.22, 0.634, -9.203], [0.015, 5.818, -9.134], [3.262, 2.587, -9.182], [0.002, 0.652, -9.101], [0.006, 7.764, -9.108], [3.175, 5.202, -7.388], [3.171, 8.415, -7.401], [6.372, 3.227, -7.396], [3.196, 10.375, -7.363], [3.21, 3.244, -7.37], [6.382, 5.175, -7.328], [0.004, 10.392, -7.306], [6.378, 8.435, -7.31], [4.768, 5.831, -6.448], [1.601, 5.828, -6.431], [1.615, 0.64, -6.426], [4.774, 0.638, -6.42], [1.598, 2.592, -6.461], [4.764, 7.784, -6.442], [4.793, 2.593, -6.436], [1.6, 7.783, -6.424], [4.779, -0.002, -4.589], [4.777, 8.429, -4.606], [4.778, 5.197, -4.6], [4.785, 3.241, -4.604], [1.599, 0.003, -4.591], [1.598, 8.434, -4.596], [1.598, 5.19, -4.593], [1.594, 3.234, -4.616], [3.188, 7.792, -3.682], [3.188, 5.836, -3.682], [3.188, 2.599, -3.682], [3.188, 0.642, -3.682], [6.377, 7.792, -3.682], [6.377, 5.836, -3.682], [6.377, 2.599, -3.682], [6.377, 0.642, -3.682], [6.377, 0.002, -1.841], [6.377, 8.433, -1.841], [6.377, 5.196, -1.841], [6.377, 3.239, -1.841], [3.188, 0.002, -1.841], [3.188, 8.433, -1.841], [3.188, 5.196, -1.841], [3.188, 3.239, -1.841], [4.783, 7.792, -0.92], [4.783, 5.836, -0.92], [4.783, 2.599, -0.92], [4.783, 0.642, -0.92], [1.594, 7.792, -0.92], [1.594, 5.836, -0.92], [1.594, 2.599, -0.92], [1.594, 0.642, -0.92], [1.594, 0.002, 0.92], [1.594, 8.433, 0.92], [1.594, 5.196, 0.92], [1.594, 3.239, 0.92], [4.783, 0.002, 0.92], [4.783, 8.433, 0.92], [4.783, 5.196, 0.92], [4.783, 3.239, 0.92], [6.377, 7.792, 1.841], [6.377, 5.836, 1.841], [6.377, 2.599, 1.841], [6.377, 0.642, 1.841], [3.188, 7.792, 1.841], [3.188, 5.836, 1.841], [3.188, 2.599, 1.841], [3.188, 0.642, 1.841], [3.188, 0.002, 3.682], [3.188, 8.433, 3.682], [3.188, 5.196, 3.682], [3.188, 3.239, 3.682], [6.377, 0.002, 3.682], [6.377, 8.433, 3.682], [6.377, 5.196, 3.682], [6.377, 3.239, 3.682], [1.594, 7.8, 4.614], [1.593, 5.841, 4.6], [1.59, 2.604, 4.612], [1.592, 0.646, 4.609], [4.78, 7.799, 4.596], [4.786, 5.846, 4.575], [4.781, 2.6, 4.59], [4.775, 0.648, 4.587], [4.789, 5.211, 6.401], [4.74, 10.398, 6.42], [1.59, 5.211, 6.442], [1.567, 10.402, 6.457], [4.758, 3.259, 6.412], [4.765, 8.451, 6.423], [1.582, 8.447, 6.457], [1.57, 3.251, 6.46], [3.21, 5.877, 7.302], [6.317, 0.675, 7.327], [-0.013, 5.857, 7.347], [3.184, 2.6, 7.353], [6.324, 2.627, 7.368], [6.345, 7.815, 7.364], [3.167, 0.65, 7.382], [3.192, 7.836, 7.39], [6.243, 10.423, 9.137], [3.287, 5.21, 9.09], [-0.026, 5.227, 9.184], [3.207, 3.255, 9.167], [6.336, 8.482, 9.175], [3.132, 10.426, 9.25], [6.245, 3.277, 9.207], [3.195, 8.485, 9.237], [1.462, 0.757, 9.981], [1.672, 5.813, 9.969], [1.525, 2.784, 10.104], [4.792, 5.955, 10.118], [1.585, 7.821, 10.131], [4.702, 0.649, 10.27], [4.694, 2.672, 10.333], [4.8, 7.989, 10.315], [1.883, 4.881, 11.483], [1.132, 0.368, 11.657], [4.632, 5.998, 11.915], [4.878, 0.041, 12.062], [1.127, 8.328, 12.377], [6.24, 4.086, 12.582], [2.387, 2.157, 12.643], [5.11, 8.104, 13.225], [3.854, 3.98, 13.219], [6.426, 1.796, 13.426], [1.193, 6.023, 13.5], [2.589, 10.228, 13.459], [2.774, 7.828, 14.236], [4.106, 1.573, 14.332], [0.211, 9.84, 14.342], [1.463, 3.667, 14.421], [5.274, 5.785, 14.38], [4.229, 9.577, 15.292], [0.365, 7.553, 15.323], [5.474, 3.368, 15.33], [1.671, 1.286, 15.336], [2.921, 5.475, 15.259], [0.567, 5.157, 16.349], [3.13, 3.103, 16.309], [1.852, 9.313, 16.334], [4.398, 7.237, 16.304], [5.687, 1.0, 16.337], [2.042, 6.959, 17.305], [4.583, 4.881, 17.328], [3.327, 0.721, 17.305], [5.866, 9.031, 17.318], [0.761, 2.802, 17.331], [3.481, 8.735, 18.295], [6.032, 6.66, 18.287], [4.761, 2.508, 18.289], [0.944, 0.422, 18.281], [2.21, 4.586, 18.29], [6.227, 4.286, 19.306], [2.402, 2.217, 19.274], [1.13, 8.445, 19.3], [3.678, 6.38, 19.276], [4.949, 0.138, 19.296], [1.346, 6.074, 20.294], [3.839, 4.018, 20.341], [2.587, 10.242, 20.283], [5.128, 8.153, 20.335], [6.412, 1.959, 20.305]]}}, {"contact_face": "(101)", "contact_strains_percent": [2.9, -4.8], "area_angstrom2": 66.2, "formula": "Ga64Mo20N65Si45", "electron_barrier_eV": 0.77, "hole_barrier_eV": 2.39, "interface_energy_J_per_m2": 2.28, "rough_electron_barriers_at_the_semiconductors_upper_and_lower_faces_from_the_field_in_its_middle_eV": [0.55, 0.98], "k_mesh": [4, 4, 1], "largest_force_eV_per_angstrom": 0.091, "relaxation_settled": true, "thickest_mixed_layer_angstrom": 0.6, "contact_atoms": 65, "contact_atoms_over_3.6_angstrom_from_the_semiconductors": 44, "structure_from_the_learned_potential": {"lattice_angstrom": [[3.188, 5.194, 0.0], [-9.565, 5.194, 0.0], [1.885, 0.35, 36.07]], "species": ["Si", "Si", "Si", "Si", "Si", "Mo", "Mo", "Mo", "Mo", "Mo", "Si", "Si", "Si", "Si", "Si", "Si", "Si", "N", "Ga", "Ga", "N", "Ga", "Ga", "N", "N", "Ga", "N", "Ga", "N", "N", "Ga", "N", "Ga", "N", "Ga", "N", "Ga", "Ga", "N", "Ga", "N", "N", "N", "Ga", "N", "N", "Ga", "Ga", "Ga", "Ga", "N", "Ga", "N", "Ga", "N", "Ga", "N", "Ga", "N", "Ga", "N", "Ga", "N", "Ga", "N", "Ga", "N", "Ga", "N", "Ga", "N", "Ga", "N", "Ga", "N", "Ga", "N", "Ga", "N", "Ga", "N", "Ga", "N", "Ga", "N", "Ga", "N", "Ga", "N", "Ga", "N", "Ga", "N", "Ga", "N", "Ga", "N", "Ga", "N", "Ga", "N", "Ga", "N", "Ga", "N", "Ga", "N", "Ga", "N", "Ga", "N", "Ga", "N", "Ga", "Ga", "Ga", "Ga", "N", "N", "N", "N", "N", "N", "N", "Ga", "Ga", "Ga", "N", "Ga", "Ga", "Ga", "Ga", "N", "Ga", "N", "N", "N", "N", "N", "Ga", "N", "N", "Ga", "Ga", "Ga", "Si", "Si", "Si", "Si", "N", "Si", "Si", "Si", "Si", "Mo", "Mo", "Mo", "Mo", "Mo", "Si", "Si", "Si", "Si", "Si", "Si", "Si", "Si", "Si", "Si", "Mo", "Mo", "Mo", "Mo", "Mo", "Si", "Si", "Si", "Si", "Si", "Si", "Si", "Si", "Si", "Si", "Mo", "Mo", "Mo", "Mo", "Mo", "Si", "Si", "Si", "Si", "Si"], "cartesian_positions_angstrom": [[-0.8, 5.512, -14.528], [-4.658, 3.516, -14.531], [-5.274, 6.583, -14.452], [-5.933, 9.717, -14.334], [-0.198, 2.43, -14.317], [-7.273, 7.821, -13.578], [-2.908, 6.926, -13.56], [-2.432, 3.83, -13.488], [-6.715, 4.761, -13.505], [1.55, 5.788, -13.19], [-8.652, 6.063, -12.437], [-4.398, 5.366, -12.478], [-0.968, 5.619, -12.242], [-4.92, 8.115, -12.215], [-4.572, 2.977, -11.986], [1.077, 3.379, -11.693], [-1.23, 2.763, -11.647], [-4.822, 8.385, -10.347], [-8.004, 5.209, -10.234], [1.607, 5.401, -10.192], [-4.761, 3.175, -10.194], [-4.781, 5.188, -10.13], [-1.558, 5.17, -9.977], [1.558, 3.366, -10.0], [-1.582, 3.182, -9.951], [-3.225, 7.76, -9.322], [-6.402, 5.816, -9.274], [-6.382, 7.79, -9.29], [-3.195, 5.81, -9.187], [0.028, 0.651, -9.176], [-3.22, 2.574, -9.13], [0.03, 5.845, -9.102], [0.047, 2.592, -9.046], [-3.201, 8.418, -7.465], [-6.392, 5.187, -7.397], [-6.367, 8.404, -7.42], [-6.377, 10.36, -7.353], [-3.194, 5.198, -7.321], [-3.203, 3.247, -7.33], [0.024, 5.193, -7.283], [0.008, 3.246, -7.26], [-4.804, 5.829, -6.459], [-7.965, 5.818, -6.453], [-4.781, 7.786, -6.473], [-1.6, 5.841, -6.428], [1.619, 5.835, -6.413], [-1.624, 7.797, -6.447], [-7.94, 7.774, -6.42], [-1.602, 2.594, -6.399], [-1.596, 5.199, -4.582], [-1.599, 3.246, -4.585], [1.6, 5.189, -4.577], [1.604, 3.234, -4.599], [-4.788, 5.199, -4.598], [-4.792, 3.241, -4.615], [-7.968, 5.188, -4.597], [-4.78, 8.424, -4.63], [-3.188, 2.599, -3.682], [0.0, 5.836, -3.682], [0.0, 2.599, -3.682], [0.0, 0.642, -3.682], [-3.188, 7.792, -3.682], [-3.188, 5.836, -3.682], [-6.377, 7.792, -3.682], [-6.377, 5.836, -3.682], [0.0, 5.196, -1.841], [0.0, 3.239, -1.841], [0.0, 0.002, -1.841], [-6.377, 8.433, -1.841], [-3.188, 5.196, -1.841], [-3.188, 3.239, -1.841], [-6.377, 5.196, -1.841], [-3.188, 8.433, -1.841], [-1.594, 2.599, -0.92], [1.594, 5.836, -0.92], [1.594, 2.599, -0.92], [-7.971, 5.836, -0.92], [-4.783, 2.599, -0.92], [-1.594, 5.836, -0.92], [-4.783, 7.792, -0.92], [-4.783, 5.836, -0.92], [1.594, 5.196, 0.92], [1.594, 3.239, 0.92], [-7.971, 5.196, 0.92], [-4.783, 8.433, 0.92], [-1.594, 5.196, 0.92], [-1.594, 3.239, 0.92], [-4.783, 5.196, 0.92], [-4.783, 3.239, 0.92], [0.0, 2.599, 1.841], [0.0, 0.642, 1.841], [-6.377, 7.792, 1.841], [-6.377, 5.836, 1.841], [-3.188, 2.599, 1.841], [0.0, 5.836, 1.841], [-3.188, 7.792, 1.841], [-3.188, 5.836, 1.841], [0.0, 0.002, 3.682], [-6.377, 8.433, 3.682], [-6.377, 5.196, 3.682], [-3.188, 8.433, 3.682], [0.0, 5.196, 3.682], [0.0, 3.239, 3.682], [-3.188, 5.196, 3.682], [-3.188, 3.239, 3.682], [1.596, 2.604, 4.589], [-7.975, 5.841, 4.598], [-4.781, 7.793, 4.586], [-4.785, 5.838, 4.599], [-1.596, 2.603, 4.595], [1.596, 5.84, 4.61], [-4.78, 2.596, 4.59], [-1.594, 5.834, 4.614], [-7.985, 5.192, 6.41], [-4.793, 5.183, 6.412], [1.603, 5.202, 6.432], [-1.59, 5.194, 6.442], [1.604, 3.247, 6.444], [-4.771, 8.43, 6.442], [-4.78, 3.231, 6.446], [-1.597, 3.241, 6.459], [-6.397, 5.84, 7.327], [-3.209, 5.814, 7.354], [0.015, 5.852, 7.366], [0.007, 2.608, 7.341], [-6.362, 7.797, 7.341], [-3.178, 7.765, 7.342], [0.009, 0.648, 7.382], [-3.193, 2.607, 7.374], [-6.452, 5.139, 9.099], [-3.252, 5.163, 9.163], [0.057, 5.256, 9.184], [0.041, 3.288, 9.181], [-6.349, 10.389, 9.203], [-3.172, 8.389, 9.194], [-6.331, 8.437, 9.204], [-3.209, 3.209, 9.268], [-1.66, 5.848, 10.058], [-4.888, 5.768, 10.066], [-7.939, 7.832, 10.079], [-7.972, 5.845, 10.159], [1.688, 5.894, 10.178], [-4.753, 7.789, 10.179], [-1.537, 2.72, 10.207], [-1.618, 7.828, 10.269], [-1.476, 4.897, 11.541], [-5.369, 5.205, 11.676], [1.738, 5.567, 11.954], [-7.831, 5.597, 11.971], [-0.025, 5.668, 12.148], [1.638, 2.92, 12.479], [-4.348, 8.356, 12.514], [-3.102, 2.179, 12.804], [-3.5, 5.308, 12.962], [-5.075, 3.489, 13.586], [-0.714, 2.466, 13.683], [-6.328, 9.733, 13.664], [-5.766, 6.617, 13.69], [-1.289, 5.608, 13.928], [-7.211, 4.832, 14.66], [-3.37, 6.959, 14.701], [-2.707, 3.767, 14.762], [1.116, 5.856, 14.753], [-7.867, 7.97, 14.789], [-1.019, 7.247, 15.739], [-4.847, 5.149, 15.626], [0.259, 0.987, 15.607], [-5.476, 8.267, 15.655], [-0.363, 4.089, 15.676], [-6.939, 6.478, 16.671], [2.011, 4.388, 16.685], [-2.484, 5.439, 16.712], [-1.813, 2.306, 16.708], [-3.106, 8.567, 16.632], [-4.57, 6.776, 17.66], [-8.394, 4.699, 17.682], [-0.09, 5.708, 17.689], [0.55, 2.589, 17.687], [-3.924, 3.655, 17.68], [-2.227, 7.097, 18.653], [-6.055, 5.008, 18.645], [-0.937, 0.843, 18.7], [-6.684, 8.117, 18.677], [-1.569, 3.948, 18.67], [-8.152, 6.324, 19.697], [0.799, 4.23, 19.673], [-3.68, 5.298, 19.62], [-3.024, 2.162, 19.638], [-4.309, 8.414, 19.607], [-5.767, 6.582, 20.636], [-6.379, 9.702, 20.739], [-1.318, 5.618, 20.608], [-0.633, 2.448, 20.769], [-5.156, 3.537, 20.646]]}, "structure_relaxed_in_r2scan": {"lattice_angstrom": [[3.188, 5.194, 0.0], [-9.565, 5.194, 0.0], [1.926, 0.323, 36.034]], "species": ["Si", "Si", "Si", "Si", "Si", "Mo", "Mo", "Mo", "Mo", "Mo", "Si", "Si", "Si", "Si", "Si", "Si", "Si", "N", "Ga", "Ga", "N", "Ga", "Ga", "N", "N", "Ga", "N", "Ga", "N", "N", "Ga", "N", "Ga", "N", "Ga", "N", "Ga", "Ga", "N", "Ga", "N", "N", "N", "Ga", "N", "N", "Ga", "Ga", "Ga", "Ga", "N", "Ga", "N", "Ga", "N", "Ga", "N", "Ga", "N", "Ga", "N", "Ga", "N", "Ga", "N", "Ga", "N", "Ga", "N", "Ga", "N", "Ga", "N", "Ga", "N", "Ga", "N", "Ga", "N", "Ga", "N", "Ga", "N", "Ga", "N", "Ga", "N", "Ga", "N", "Ga", "N", "Ga", "N", "Ga", "N", "Ga", "N", "Ga", "N", "Ga", "N", "Ga", "N", "Ga", "N", "Ga", "N", "Ga", "N", "Ga", "N", "Ga", "N", "Ga", "Ga", "Ga", "Ga", "N", "N", "N", "N", "N", "N", "N", "Ga", "Ga", "Ga", "N", "Ga", "Ga", "Ga", "Ga", "N", "Ga", "N", "N", "N", "N", "N", "Ga", "N", "N", "Ga", "Ga", "Ga", "Si", "Si", "Si", "Si", "N", "Si", "Si", "Si", "Si", "Mo", "Mo", "Mo", "Mo", "Mo", "Si", "Si", "Si", "Si", "Si", "Si", "Si", "Si", "Si", "Si", "Mo", "Mo", "Mo", "Mo", "Mo", "Si", "Si", "Si", "Si", "Si", "Si", "Si", "Si", "Si", "Si", "Mo", "Mo", "Mo", "Mo", "Mo", "Si", "Si", "Si", "Si", "Si"], "cartesian_positions_angstrom": [[-0.79, 5.499, -14.507], [-4.684, 3.525, -14.499], [-5.295, 6.621, -14.416], [-5.941, 9.756, -14.323], [-0.205, 2.455, -14.31], [-7.26, 7.868, -13.565], [-2.899, 6.941, -13.502], [-2.44, 3.845, -13.461], [-6.732, 4.788, -13.448], [1.55, 5.822, -13.183], [-8.685, 6.12, -12.451], [-4.412, 5.347, -12.529], [-0.937, 5.632, -12.231], [-4.956, 8.119, -12.204], [-4.541, 2.978, -11.976], [1.106, 3.366, -11.666], [-1.214, 2.787, -11.642], [-4.818, 8.402, -10.314], [-8.012, 5.22, -10.251], [1.607, 5.42, -10.205], [-4.749, 3.194, -10.167], [-4.8, 5.196, -10.146], [-1.542, 5.192, -10.001], [1.559, 3.385, -9.953], [-1.575, 3.202, -9.923], [-3.221, 7.77, -9.332], [-6.408, 5.834, -9.268], [-6.38, 7.807, -9.286], [-3.202, 5.819, -9.204], [0.032, 0.671, -9.168], [-3.21, 2.587, -9.126], [0.035, 5.862, -9.084], [0.046, 2.61, -9.035], [-3.199, 8.423, -7.45], [-6.393, 5.192, -7.412], [-6.366, 8.414, -7.398], [-6.378, 10.37, -7.366], [-3.195, 5.204, -7.347], [-3.201, 3.256, -7.311], [0.026, 5.199, -7.292], [0.007, 3.253, -7.234], [-4.803, 5.833, -6.459], [-7.962, 5.822, -6.447], [-4.779, 7.79, -6.477], [-1.604, 5.846, -6.426], [1.62, 5.839, -6.402], [-1.624, 7.801, -6.452], [-7.938, 7.777, -6.421], [-1.604, 2.597, -6.397], [-1.598, 5.201, -4.594], [-1.599, 3.248, -4.57], [1.601, 5.188, -4.585], [1.604, 3.235, -4.585], [-4.788, 5.2, -4.612], [-4.792, 3.242, -4.603], [-7.968, 5.188, -4.608], [-4.78, 8.425, -4.618], [-3.188, 2.599, -3.682], [0.0, 5.836, -3.682], [0.0, 2.599, -3.682], [0.0, 0.642, -3.682], [-3.188, 7.792, -3.682], [-3.188, 5.836, -3.682], [-6.377, 7.792, -3.682], [-6.377, 5.836, -3.682], [0.0, 5.196, -1.841], [0.0, 3.239, -1.841], [0.0, 0.002, -1.841], [-6.377, 8.433, -1.841], [-3.188, 5.196, -1.841], [-3.188, 3.239, -1.841], [-6.377, 5.196, -1.841], [-3.188, 8.433, -1.841], [-1.594, 2.599, -0.92], [1.594, 5.836, -0.92], [1.594, 2.599, -0.92], [-7.971, 5.836, -0.92], [-4.783, 2.599, -0.92], [-1.594, 5.836, -0.92], [-4.783, 7.792, -0.92], [-4.783, 5.836, -0.92], [1.594, 5.196, 0.92], [1.594, 3.239, 0.92], [-7.971, 5.196, 0.92], [-4.783, 8.433, 0.92], [-1.594, 5.196, 0.92], [-1.594, 3.239, 0.92], [-4.783, 5.196, 0.92], [-4.783, 3.239, 0.92], [0.0, 2.599, 1.841], [0.0, 0.642, 1.841], [-6.377, 7.792, 1.841], [-6.377, 5.836, 1.841], [-3.188, 2.599, 1.841], [0.0, 5.836, 1.841], [-3.188, 7.792, 1.841], [-3.188, 5.836, 1.841], [0.0, 0.002, 3.682], [-6.377, 8.433, 3.682], [-6.377, 5.196, 3.682], [-3.188, 8.433, 3.682], [0.0, 5.196, 3.682], [0.0, 3.239, 3.682], [-3.188, 5.196, 3.682], [-3.188, 3.239, 3.682], [1.595, 2.602, 4.598], [-7.976, 5.84, 4.587], [-4.782, 7.791, 4.597], [-4.783, 5.836, 4.59], [-1.598, 2.603, 4.606], [1.594, 5.84, 4.599], [-4.78, 2.594, 4.6], [-1.594, 5.832, 4.608], [-7.991, 5.19, 6.413], [-4.796, 5.181, 6.416], [1.595, 5.202, 6.435], [-1.598, 5.193, 6.45], [1.596, 3.246, 6.436], [-4.777, 8.428, 6.438], [-4.784, 3.227, 6.439], [-1.606, 3.241, 6.454], [-6.399, 5.839, 7.303], [-3.214, 5.81, 7.35], [0.007, 5.853, 7.358], [-0.002, 2.608, 7.353], [-6.371, 7.795, 7.355], [-3.182, 7.764, 7.364], [-0.003, 0.65, 7.359], [-3.203, 2.609, 7.396], [-6.455, 5.142, 9.092], [-3.267, 5.159, 9.179], [0.041, 5.263, 9.191], [0.02, 3.303, 9.166], [-6.367, 10.385, 9.198], [-3.173, 8.394, 9.182], [-6.352, 8.44, 9.192], [-3.222, 3.206, 9.264], [-1.662, 5.825, 10.061], [-4.898, 5.775, 10.061], [-7.97, 7.835, 10.086], [-7.988, 5.861, 10.086], [1.671, 5.903, 10.161], [-4.758, 7.806, 10.196], [-1.55, 2.728, 10.214], [-1.64, 7.832, 10.347], [-1.478, 4.888, 11.56], [-5.439, 5.175, 11.664], [1.767, 5.583, 11.955], [-7.777, 5.586, 11.894], [-0.009, 5.656, 12.144], [1.678, 2.874, 12.474], [-4.32, 8.361, 12.486], [-3.087, 2.157, 12.833], [-3.564, 5.342, 13.018], [-5.046, 3.463, 13.495], [-0.727, 2.479, 13.642], [-6.286, 9.73, 13.61], [-5.705, 6.617, 13.721], [-1.299, 5.602, 13.9], [-7.173, 4.856, 14.636], [-3.354, 7.0, 14.674], [-2.697, 3.771, 14.73], [1.138, 5.887, 14.762], [-7.833, 7.994, 14.775], [-1.002, 7.25, 15.732], [-4.822, 5.171, 15.627], [0.298, 0.965, 15.545], [-5.449, 8.276, 15.638], [-0.338, 4.089, 15.635], [-6.93, 6.492, 16.662], [2.023, 4.403, 16.664], [-2.452, 5.443, 16.698], [-1.807, 2.331, 16.682], [-3.069, 8.579, 16.609], [-4.54, 6.783, 17.643], [-8.373, 4.705, 17.67], [-0.062, 5.709, 17.666], [0.572, 2.587, 17.671], [-3.895, 3.668, 17.674], [-2.194, 7.1, 18.639], [-6.02, 5.016, 18.631], [-0.903, 0.844, 18.678], [-6.656, 8.122, 18.672], [-1.542, 3.96, 18.656], [-8.113, 6.328, 19.679], [0.822, 4.243, 19.642], [-3.653, 5.302, 19.619], [-2.988, 2.165, 19.627], [-4.266, 8.411, 19.571], [-5.729, 6.593, 20.632], [-6.338, 9.704, 20.724], [-1.279, 5.614, 20.602], [-0.619, 2.452, 20.76], [-5.121, 3.527, 20.66]]}}], "notes_on_the_results": {"notes": ["the search could add or remove atoms at the chemical potentials given, as if from a reservoir, and the interface energy includes what that gained; had the two crystals been their only source, with pure elements left over, the same cells would give 2.67 J/m², or less if those elements reacted in turn"]}, "run_times": ["structure search with the learned potential PET-MAD, 2 runs (194 to 195 atoms): 706 to 1,040 s each on 16 vCPUs (AMD EPYC).", "r²SCAN relaxation in our DFT code, 2 runs (194 to 195 atoms): 273 to 383 s each on 16 vCPUs (AMD EPYC, Intel Xeon).", "r²SCAN single point in our DFT code (195 atoms): 1,890 s on 16 vCPUs (Intel Xeon).", "r²SCAN single point in our DFT code (194 atoms): 207 s on 16 vCPUs (AMD EPYC)."]}